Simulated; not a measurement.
{"formula": "LaRuPd2Al4", "space_group": "R-3m", "property": "Bader charges", "method": {"name": "r²SCAN, with Bader's analysis of the density", "program": "our DFT code", "known_error": "In our tests on over 100 crystals, our DFT code's and VASP's mean charges of an element differed by 0.01 e in the median, and by about 0.3 e at most, in perchlorates, where our DFT code's match a calculation with all the electrons."}, "notes": ["Sites are numbered by element in the order of the structure's list, and are given only where an element's atoms differ by 0.05 e or more.", "A Bader charge is not an oxidation state: in a salt it's usually smaller, and in an alloy it also counts how the atoms share the space.", "Our own script averages the atoms' charges, and gives any maximum of the density on a bond between two like atoms of a non-metal or metalloid to those atoms.", "Electrons between the atoms, as in an electride, count as an atom's unless the density has a maximum there."], "structure": {"cell": {"a": 4.229, "c": 27.716}, "sites": [["La", "3a", 0, 0, 0], ["Ru", "3b", 0, 0, 0.5], ["Pd", "6c", 0, 0, 0.2311], ["Al", "6c", 0, 0, 0.1363], ["Al", "6c", 0, 0, 0.4094]], "relaxed_in": "r²SCAN", "starting_structure": "a calculated one from the Alexandria database"}, "values": {"mean_charges_e": {"La": 1.35, "Ru": -2.59, "Pd": -2.21, "Al": 1.42}, "charges_of_unlike_sites_e": {"Al1": 1.9, "Al2": 0.94}, "mean_basin_volumes_Å3": {"La": 25.4, "Ru": 23.9, "Pd": 26.7, "Al": 10.1}}, "ground_state": {"method": "r²SCAN", "program": "our DFT code", "energy_above_hull_meV_per_atom": 69, "magnetic_order": "none"}, "run_times": {"this_property": ["Our DFT code, r²SCAN single point with Bader charges (8 atoms, 722 k-points): 23 s on 4 vCPUs (AMD EPYC)."]}}